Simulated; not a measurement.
{"formula": "Ca11Fe2N10", "space_group": "Cm", "property": "magnetic ground state among collinear orders", "method": {"name": "r²SCAN", "program": "dft", "known_error": "On insulators without a U in our tests, it told rightly whether a magnet has a net moment or is an antiferromagnet in 124 of 135, missed measured ordered moments by 0.4 μB on average, and gave an order to 9 of 22 that really have none. Its competing phases and elements may have used any of our builds. Put on one zero, their energies agreed within 0.13 meV per atom in nine of ten, but about one magnetic run in fifty ended in another state."}, "notes": ["The moments are spins alone, and a site's is that within a sphere whose radius is about 0.4 of its atom's shortest bond.", "A label such as Fe1 counts that element's sites, in the structure's order."], "caution": "Some of these results are doubtful; see the notes after them.", "values": {"magnetic_order": "ferrimagnetic", "kind_of_order_is_decided_in_this_method": false, "net_moment_μB_per_formula_unit": 0.0, "site_moments_μB": {"Fe1": 1.47, "Fe2": -1.46, "N1": -0.06, "N2": 0.05, "N5": -0.06, "N6": 0.06}, "list_of_orders": [{"order": "the ground state's order (spins opposed in none of the Fe1–Fe1 pairs at 6.07 Å, all of the Fe1–Fe2 pairs at 6.10 Å and all at 6.23 Å)", "energy_meV_per_magnetic_atom": -0.8}, {"order": "spins opposed in none of the Fe1–Fe1 pairs at 6.07 Å, all of the Fe1–Fe2 pairs at 6.10 Å and none at 6.23 Å", "energy_meV_per_magnetic_atom": -0.5}, {"order": "spins opposed in none of the Fe1–Fe1 pairs at 6.07 Å, none of the Fe1–Fe2 pairs at 6.10 Å and all at 6.23 Å", "energy_meV_per_magnetic_atom": -0.3}, {"order": "parallel spins", "energy_meV_per_magnetic_atom": 0}, {"order": "spins opposed in all of the Fe1–Fe1 pairs at 6.07 Å, all of the Fe1–Fe2 pairs at 6.10 Å and all at 6.23 Å", "energy_meV_per_magnetic_atom": 0.6}]}, "structure": {"cell": {"a": 6.299, "b": 10.379, "c": 12.312, "beta": 94.23}, "sites": [["Ca", "2a", 0, 0, 0], ["Ca", "2a", -0.201, 0, 0.6349], ["Ca", "2a", 0.2263, 0, 0.256], ["Ca", "4b", 0.2058, 0.2082, 0.5021], ["Ca", "4b", 0.3261, 0.3067, 0.2484], ["Ca", "4b", 0.4046, 0.1952, 1.0167], ["Ca", "4b", 0.2531, 0.1994, 0.7562], ["Fe", "2a", 0.6388, 0, 0.3856], ["Fe", "2a", 0.5814, 0, 0.8781], ["N", "2a", 0.3119, 0, 0.8886], ["N", "2a", 0.9039, 0, 0.3644], ["N", "4b", 0.1147, 0.1661, 0.1318], ["N", "4b", -0.0391, 0.1978, 0.6321], ["N", "4b", 0.2128, 0.3578, 0.9023], ["N", "4b", 0.5015, 0.1433, 0.3692]], "relaxed_in": "r²SCAN", "starting_structure": "a calculated one from the Materials Project"}, "ground_state": {"method": "r²SCAN", "program": "dft", "energy_above_hull_meV_per_atom": 38}, "notes_on_the_results": {"notes": ["By their coarse meshes of k-points, the list's energies can be several meV off.", "The crystal's relaxation moved far from the starting structure.", "The magnetic order is undecided, since the lowest states are too close to rank with confidence. One of them has a net moment of 4.0 μB per formula unit, and the values are for another. Its opposed Fe moments are equal, as in an antiferromagnet, and it counts as ferrimagnetic only because no symmetry relates their sites. Spins are parallel out to 6.07 Å, and opposed in all of the Fe1–Fe2 pairs at 6.10 Å and in all at 6.23 Å.", "This is the lowest state found from 13 collinear starts. The list's distances and energies, per Fe, are from rougher runs with fewer k-points, on the structure relaxed from parallel spins. With the full k-points, and relaxed only where that promised a gain, this state lies 0.8 meV per Fe below parallel spins. Relaxing this order promised next to no gain, so its structure is the one to which the parallel start relaxed. The gap depends on the order: in r²SCAN and on the same k-points, another state, with a net moment of 4.0 μB per formula unit, has a gap that is 0.06 eV narrower. In the rougher runs, an opposed order at +0.6 meV per Fe has a gap in r²SCAN that is 0.23 eV wider than parallel spins'. The list leaves out further states, from +0.9 up.", "Without a U, the gap in r²SCAN of a compound with moments on an open d shell can be several times too narrow."]}}